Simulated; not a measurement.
{"formula": "CaMnBi2", "space_group": "P4/nmm", "property": "altermagnetism and spin splitting", "method": {"name": "r²SCAN+rVV10", "program": "dft", "known_error": "Its classing of a given order agreed with a second analysis for all 137 antiferromagnets in our tests, so it is as sure as the calculated order and structure."}, "notes": ["In the calculated order, spins are opposed in all of the Mn–Mn pairs at 3.16 Å and in none at 4.47 Å. The real crystal's pattern can be another.", "The values leave out spin–orbit coupling.", "The remaining notes are on the crystal's structure and ground state.", "r²SCAN+rVV10 can give a metal moments that are too large, or that the real one lacks, and can choose the wrong order."], "structure": {"origin_choice": 2, "cell": {"a": 4.472, "c": 11.052}, "sites": [["Ca", "2c", 0.25, 0.25, 0.2696], ["Mn", "2a", 0.75, 0.25, 0], ["Bi", "2b", 0.75, 0.25, 0.5], ["Bi", "2c", 0.25, 0.25, 0.8404]], "relaxed_in": "r²SCAN+rVV10", "starting_structure": "a measured one from the Crystallography Open Database"}, "values": {"is_altermagnet": false, "largest_spin_moment_within_a_sphere_μB": 4.23}, "measured": ["Measured: ordered moment 3.73 μB (for Mn, at 10 K, by neutron diffraction, on a powder).", "Measured: ordered moment 3.68 μB (single crystal, for Mn, 50 K, single-crystal neutron diffraction)."], "ground_state": {"method": "r²SCAN+rVV10", "program": "dft", "energy_above_hull_meV_per_atom": 0, "magnetic_order": "antiferromagnetic"}, "notes_on_the_results": {"notes": ["It isn't an altermagnet, since an inversion takes one spin's atoms to the other's, which makes the two spins' bands the same at every k-point. None of the orders that were searched is one.", "The remaining notes are on the crystal's structure and ground state.", "Spin–orbit coupling takes the ground state's density of states at the Fermi level from 0.23 to 0.31 per eV per atom."]}}